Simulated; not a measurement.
{"material": "amorphous Si₉₂La₈ oxynitride with 65% N", "nominal_atomic_percent": {"La": 3.23, "N": 38.78, "O": 20.88, "Si": 37.11}, "how_its_cells_were_made": "The learned potential PET-MAD-S 1.6 cooled 6 melts of about 100 atoms (starting temperature 3500 to 4400 K) at 76 to 96 K/ps, with its pressure corrected to DFT's, to 45% of their starting temperature, and then to 300 K in a few ps. VASP, in r²SCAN+rVV10 without spin, then relaxed each glass's atoms and volume at 0 K. Springs kept the hot anions from pairing. So fast a quench leaves more disorder than a real glass has, and the composition may really crystallise or unmix.", "cell": "Number 5 of 6. One cell's values scatter about the glass's.", "atoms_in_the_cell": {"La": 3, "N": 39, "O": 22, "Si": 38}, "structure": {"method": "A learned potential's quench, last relaxed in r²SCAN+rVV10 by our DFT code.", "cubic_cell_side_angstrom": 10.785, "positions_angstrom": {"La": [[3.44, 2.16, 1.73], [5.17, 4.69, 6.83], [5.58, 8.58, 7.67]], "N": [[6.95, 4.53, 2.31], [4.7, 7.16, 5.49], [6.81, 8.71, 5.74], [2.41, 8.16, 4.07], [3.67, 7.05, 1.62], [9.5, 2.23, 6.51], [2.88, 8.61, 10.16], [2.22, 2.94, 3.89], [1.52, 4.89, 1.96], [2.02, 0.19, 3.65], [7.94, 1.77, 2.13], [0.2, 4.54, 10.21], [8.44, 0.83, 8.32], [2.59, 0.98, 6.16], [3.26, 10.52, 8.11], [10.78, 7.22, 5.62], [0.02, 10.52, 1.51], [9.07, 5.03, 6.18], [4.81, 9.66, 4.13], [1.36, 6.84, 8.51], [7.2, 0.53, 4.62], [1.53, 8.95, 6.47], [8.77, 8.38, 1.42], [6.28, 2.83, 0.26], [7.54, 8.02, 9.72], [9.51, 3.85, 1.24], [1.15, 2.34, 1.13], [5.91, 8.77, 0.94], [9.77, 9.42, 9.96], [0.38, 0.29, 7.8], [6.4, 7.23, 3.06], [3.4, 9.69, 1.82], [8.75, 3.88, 8.78], [8.69, 6.35, 3.77], [5.89, 6.02, 0.3], [7.56, 10.78, 0.04], [6.86, 5.86, 8.19], [8.58, 3.13, 4.05], [4.17, 4.31, 1.31]], "O": [[1.03, 8.18, 1.33], [8.37, 9.17, 3.78], [7.27, 3.17, 6.76], [2.38, 6.34, 6.26], [4.19, 6.84, 8.47], [10.02, 1.33, 10.33], [10.4, 7.16, 10.45], [2.34, 6.04, 10.5], [8.35, 5.66, 10.51], [5.59, 0.6, 1.76], [4.37, 2.57, 7.59], [6.42, 5.02, 4.95], [4.45, 10.75, 10.42], [3.0, 5.48, 4.0], [0.28, 4.91, 4.33], [9.17, 10.16, 6.15], [1.86, 0.36, 10.42], [4.38, 1.47, 4.22], [5.24, 0.3, 6.44], [0.03, 9.27, 3.83], [9.95, 0.86, 3.84], [9.4, 6.76, 8.18]], "Si": [[4.88, 10.1, 1.08], [7.06, 5.61, 3.64], [8.4, 1.42, 3.71], [10.38, 8.95, 0.84], [3.16, 9.62, 3.53], [2.66, 1.53, 4.59], [1.75, 10.55, 7.11], [8.39, 2.49, 7.86], [1.2, 7.29, 6.89], [9.26, 4.33, 10.36], [9.76, 0.62, 7.08], [5.41, 7.21, 1.46], [8.63, 3.42, 5.68], [7.93, 9.83, 5.19], [8.48, 5.39, 7.77], [6.84, 1.39, 0.91], [7.51, 9.08, 0.36], [2.63, 8.35, 1.09], [8.96, 0.22, 9.81], [8.25, 7.81, 2.95], [5.47, 0.36, 4.79], [0.55, 0.97, 0.42], [3.95, 1.09, 7.18], [0.46, 3.85, 1.05], [3.18, 6.83, 4.91], [9.26, 7.85, 9.42], [0.91, 8.5, 4.91], [3.0, 5.49, 1.31], [5.67, 8.18, 4.59], [7.01, 6.33, 9.84], [5.85, 4.31, 0.97], [3.03, 10.28, 9.74], [9.92, 5.91, 4.95], [1.71, 4.49, 3.67], [0.32, 10.73, 3.17], [0.71, 6.07, 9.87], [8.27, 3.44, 2.35], [2.88, 7.16, 9.27]]}}, "density": {"method": "The volume that VASP's r²SCAN+rVV10 gave after the learned potential's quench.", "known_error": "It was 4% from the measured density (root mean square) in 45 oxide glasses and dense films.", "g_per_cm3": 3.15}, "thermal_conductivity": {"method": "Calculated by the harmonic theory of Allen and Feldman, in r²SCAN+rVV10 without spin, by our plane-wave PAW DFT code. That relaxed the cell's atoms again at its volume, to 0.003 eV/Å, and found its force constants by perturbation theory, at 500 eV and Γ. They were interpolated to 4×4×4 wavevectors, with the long-ranged forces of the Born charges. A mode's diffusivity sums its couplings to the others by the heat flux, and we gave that sum's delta function a Gaussian's standard deviation of 1.7 meV, which is four spacings of the lower half of the modes. The modes have Bose–Einstein statistics, and the structure is frozen at every temperature. Anharmonicity, the long free paths of sound waves, any electrons' heat and a film's interfaces are left out.", "known_error": "It usually reads low, and it failed its check on films. For about 55 bulk oxide glasses at room temperature, it gave a median 0.8 of the measured value, and 0.65 to 1.1 for eight in ten. About a quarter of those were measured as diffusivities, which we multiplied by our own heat capacities. For 19 oxide and nitride films the median was 0.8 too, but that range was 0.5 to 1.6, and it predicted the changes between one laboratory's films no better than assuming none. In–Zn and In–Ga–Zn oxides read 0.45 to 0.75, and no oxide of Hf or Zr could be checked. Other temperatures are nearly unchecked, and the cold values can be much lower still, as Si₃N₄'s was at 100 K.", "at_300_k_w_per_m_k": 1.04, "along_x_y_and_z_at_300_k_w_per_m_k": [1.04, 1.1, 0.986], "by_temperature_w_per_m_k": {"100 K": 0.397, "150 K": 0.628, "200 K": 0.806, "250 K": 0.939, "300 K": 1.04, "400 K": 1.18, "500 K": 1.27, "600 K": 1.32}}, "dielectric_response": {"method": "Perturbation theory in r²SCAN+rVV10 by our DFT code, on a shifted 2×2×2 mesh, with the ions' part from the harmonic modes at Γ. One soft mode can dominate that part in a cell.", "known_error": "These weren't themselves checked against measurements. In 356 oxide cells both constants were a median 2% above those of a method in VASP, whose static constant erred by about 25% against measured oxides. That one was 1.6 to 1.8 times too high for five of nine films with much La or Zr, and only 0.4 to 0.6 of the four highest measured constants, those of Nb₂O₅, SrTa₂O₆, LaLuO₃ and a bismuth borate.", "electronic_dielectric_constant": 3.5, "static_dielectric_constant": 8.58, "mean_born_charges_e": {"La": 3.96, "N": -2.34, "O": -2.01, "Si": 3.25}}, "run_times": ["r²SCAN+rVV10 relaxation, perturbation theory with a field and Allen–Feldman sums in our DFT code (102 atoms): 371 s on 16 vCPUs (AMD EPYC)."]}